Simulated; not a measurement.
{"material": "amorphous SiO₂/largely crystalline HfO₂ with an oxide layer of 50% Be and 50% Nb, at 10.9×10¹⁴ cations/cm²", "family": "thinner and thicker dipole layers between amorphous silica and largely crystalline hafnia", "design": {"dopant": "Nb", "codopant": "Be", "share": 50, "cations": 12}, "added_cations_1e14_per_cm2": {"Be": 5.44, "Nb": 5.44}, "method": "Learned potentials made this structure. NEP89 quenched the two films, and PET-MAD relaxed them, and then, with every mass set to 25 u, melted the middle of the stack at 5000 K, held it at 3200 K for 4.5 ps, cooled it to 1400 K in 9 ps and then to 100 K, and relaxed it. r²SCAN at 500 eV (PAW, Γ point, dipole correction) then relaxed it for up to 12 steps, towards 0.12 eV/Å. Atoms tagged 0 stayed where the potentials put them, and those tagged 2 moved as one body. The undoped stacks' and crystalline oxides' values were calculated beforehand in the DFT code, with the same PAW files. A threshold shift is the vacuum step of a blank, which is the same stack with a layer of HfO₂, less this stack's. The blank's layer has as many cations as this one. What HSE06 adds to the blank is taken from a blank with eight. No cell was tested for whether bonds still join the silica to the hafnia.", "check_against_measurements": "At this dose the method failed its check. With La, Al and Y, mean shifts from the blank were 0.37 V off, where predicting no shift gives 0.29, though the three came out in the measured order. From the stack with no layer, which wasn't the check's zero, they were 0.20 V off. The measured values were interpolated or scaled from other doses, and the other elements and quantities are unchecked at this one. No measured shift was compared for Be. No measured shift was compared for Nb.", "limits": "There is no silicon channel, gate metal or fixed charge, and the layer was put at the interface by hand. The potentials have no explicit long-range electrostatics. PET-MAD's energies favour large dipoles more than r²SCAN's do, so it probably exaggerates differences between layers. The slab's free faces can set its gap. The melt's height is fixed by an assumed volume for each oxide, which the added thickness mostly repeats.", "note": "This is one small glass. Its step scatters from glass to glass by 0.6 to 1.2 V, depending on the layer, so only the mean of many is a prediction. A state's shares are as the DFT code divides it among the atoms, and another division would give other shares.", "zero_of_the_shifts": "The blank only adds HfO₂ to HfO₂, which should shift nothing, yet its vacuum step lies 0.41 ± 0.05 V from that of the stack with no layer, for an unknown cause. So the zero of these shifts is unsure by about that much, and those from the blank were mostly more negative than the measured ones. This layer's mean shift is negative from the blank and positive from the stack with no layer, so the calculation doesn't show which way it moves a threshold.", "threshold_shift_of_all_cells_V": {"mean": -0.128, "standard_error": 0.07, "cells": 126, "mean_from_the_stack_with_no_layer": 0.292}, "r2SCAN": {"vacuum_step_hafnia_less_silica_eV": -2.227, "slab_gap_eV": 3.241, "highest_filled_state_shares": {"O": 0.93, "Si": 0.04, "Hf": 0.0, "Nb": 0.0, "Be": 0.03}, "lowest_empty_state_shares": {"O": 0.32, "Si": 0.0, "Hf": 0.02, "Nb": 0.65, "Be": 0.01}, "threshold_shift_V": 0.619, "largest_force_left_eV_per_angstrom": 0.063, "dopants": {"Be": {"effective_coordination_number": 2.96, "oxygen_bond_angstrom": 1.55, "share_of_its_oxygens_on_Si": 0.17, "share_of_its_oxygens_on_Hf": 0.08}, "Nb": {"effective_coordination_number": 4.4, "oxygen_bond_angstrom": 1.904, "share_of_its_oxygens_on_Si": 0.17, "share_of_its_oxygens_on_Hf": 0.3}}, "Si_O_Si_bridges": 45, "oxygens_on_one_Si": 6, "O_O_bonds": 0}, "structure_from_the_learned_potentials": {"cell_angstrom": [10.5, 10.5, 30.0], "elements": "O Si O O O O Si O O O Si O O O Si O O Si O Si O Si O O O Si O Si Si O Si Si O O O O Si O O O O O Si O O O O O Si Si Si Si O O O O O O O O Si O O Si Si Si O O Si O Si O Hf O O O Hf Hf Hf O O O Hf Hf O O O Hf Hf O O Hf O O O O Hf O O Hf Hf Hf O O O O O O Hf O Hf O O O O O Hf O Hf Hf O Hf O Hf O O O O O O Hf O Hf O O O O O Hf Hf O O O O O Nb Nb Be O O O Nb O Nb O O Be Be Be O O O Nb O O O Be O O O O Nb O O Be O O", "tags": "101011110110010110111010100010111101110000100001001010100100000101101100222222211122122112121111122112221122211121212121212121212211221212111211111111111111111111111111111111111", "positions_angstrom": [[6.05, 10.42, 10.656], [9.276, 6.598, 8.864], [1.083, 10.259, 9.995], [2.996, 5.014, 5.147], [7.478, 1.791, 11.385], [9.08, 6.824, 15.81], [0.001, 5.617, 12.766], [0.029, 0.491, 12.317], [1.563, 6.036, 6.878], [8.549, 6.23, 10.228], [0.458, 2.025, 12.62], [9.256, 2.443, 7.432], [2.486, 1.594, 8.872], [4.81, 9.445, 12.735], [8.118, 1.306, 7.321], [8.849, 10.325, 10.313], [2.257, 8.974, 12.838], [5.619, 5.34, 8.418], [3.427, 0.52, 11.166], [2.623, 0.285, 9.806], [7.532, 4.385, 11.864], [3.418, 9.474, 7.401], [1.112, 6.748, 13.014], [8.483, 7.932, 8.346], [5.613, 5.322, 15.791], [4.455, 5.193, 5.85], [5.246, 6.572, 5.488], [1.819, 4.564, 6.214], [3.729, 8.268, 12.737], [4.248, 5.209, 7.508], [4.911, 0.28, 11.806], [0.318, 3.604, 10.325], [10.383, 8.588, 11.613], [9.242, 3.232, 10.259], [0.328, 7.123, 8.81], [6.494, 6.734, 11.842], [10.311, 10.083, 10.984], [0.384, 4.926, 11.334], [0.644, 3.569, 8.719], [4.739, 2.2, 7.564], [10.146, 8.079, 6.436], [4.772, 8.794, 6.825], [7.884, 5.955, 11.657], [6.522, 4.073, 7.899], [7.016, 1.912, 6.287], [3.622, 9.763, 9.004], [6.17, 6.789, 7.946], [3.953, 7.308, 11.419], [5.922, 2.996, 6.808], [5.887, 7.631, 6.573], [7.427, 0.66, 10.234], [8.675, 8.676, 6.92], [1.36, 2.276, 13.892], [8.685, 10.321, 6.969], [1.145, 2.526, 11.203], [0.257, 4.085, 6.111], [2.465, 3.141, 6.736], [9.032, 6.33, 12.727], [2.119, 8.528, 7.254], [7.323, 1.287, 8.735], [10.026, 3.853, 7.565], [3.101, 0.407, 6.668], [5.366, 3.873, 5.548], [5.032, 6.088, 11.456], [0.922, 7.451, 7.317], [8.398, 3.051, 11.635], [4.578, 5.12, 12.697], [9.201, 5.213, 7.965], [0.786, 8.324, 12.928], [5.239, 5.356, 10.001], [3.167, 1.871, 7.416], [7.318, 8.254, 6.082], [9.759, 2.377, 23.323], [8.404, 9.381, 24.784], [3.153, 5.877, 24.794], [8.404, 5.877, 24.785], [9.772, 5.876, 23.317], [7.102, 4.125, 24.423], [9.772, 9.378, 23.315], [9.49, 5.778, 21.122], [4.395, 0.66, 19.316], [6.969, 2.248, 20.676], [1.857, 7.627, 24.424], [7.109, 7.628, 24.415], [1.534, 0.671, 19.121], [8.345, 0.641, 22.833], [5.954, 2.379, 24.852], [0.332, 2.328, 19.611], [8.226, 7.592, 20.711], [3.096, 4.12, 22.842], [2.583, 4.622, 15.029], [1.849, 0.629, 24.431], [6.731, 4.259, 19.18], [4.257, 9.337, 21.147], [4.23, 5.899, 21.208], [7.041, 9.414, 20.933], [5.584, 9.31, 19.523], [0.701, 2.377, 24.853], [5.624, 4.125, 23.039], [5.438, 2.515, 19.353], [2.86, 4.13, 20.709], [4.519, 5.878, 23.321], [0.376, 4.125, 23.04], [5.964, 5.882, 24.843], [4.272, 7.539, 19.216], [9.487, 2.34, 21.189], [3.108, 7.63, 22.839], [5.623, 0.631, 23.039], [4.507, 2.379, 23.33], [1.699, 9.379, 20.958], [2.904, 0.645, 20.707], [4.253, 4.207, 19.239], [5.965, 9.376, 24.845], [6.863, 0.282, 18.705], [5.634, 7.629, 23.027], [6.918, 2.962, 14.286], [7.102, 0.63, 24.422], [4.226, 2.45, 21.137], [4.519, 9.379, 23.323], [0.303, 9.425, 19.418], [3.145, 2.38, 24.812], [2.854, 7.693, 20.727], [8.346, 4.118, 22.835], [8.104, 4.091, 20.711], [0.712, 5.881, 24.847], [7.663, 9.351, 16.016], [3.153, 9.38, 24.795], [1.715, 2.336, 21.07], [0.375, 0.632, 23.04], [3.094, 0.641, 22.844], [5.608, 5.872, 19.677], [1.482, 3.978, 19.201], [1.851, 4.124, 24.43], [8.396, 2.379, 24.802], [2.636, 1.907, 15.95], [0.386, 7.628, 23.03], [0.048, 9.099, 17.207], [8.359, 7.63, 22.83], [8.176, 0.587, 20.669], [0.196, 5.659, 19.343], [9.534, 9.394, 21.127], [0.711, 9.375, 24.846], [10.395, 2.956, 16.265], [6.994, 5.864, 21.116], [9.51, 2.807, 12.793], [6.572, 0.32, 16.749], [9.366, 8.565, 15.805], [1.049, 10.117, 16.483], [1.953, 8.164, 18.764], [9.481, 3.998, 19.223], [5.826, 2.425, 17.305], [3.411, 8.28, 17.42], [6.788, 7.546, 19.237], [4.107, 5.488, 14.588], [2.594, 9.827, 16.451], [5.042, 0.527, 15.753], [5.506, 2.547, 13.686], [9.541, 1.62, 16.152], [1.147, 1.885, 15.393], [8.015, 1.446, 16.271], [5.19, 1.532, 12.707], [10.425, 8.774, 14.255], [6.467, 3.611, 15.908], [9.547, 0.638, 19.186], [8.115, 4.406, 16.431], [5.138, 9.141, 17.477], [3.071, 3.081, 15.048], [3.941, 7.312, 14.026], [9.757, 7.57, 19.322], [10.437, 4.842, 14.198], [3.456, 6.81, 16.478], [9.917, 4.777, 16.003], [4.576, 3.302, 14.693], [0.195, 0.652, 15.792], [3.482, 0.644, 16.033], [0.356, 5.65, 17.309], [1.726, 6.01, 20.66]]}, "structure_after_r2SCAN": {"cell_angstrom": [10.5, 10.5, 30.0], "elements": "O Si O O O O Si O O O Si O O O Si O O Si O Si O Si O O O Si O Si Si O Si Si O O O O Si O O O O O Si O O O O O Si Si Si Si O O O O O O O O Si O O Si Si Si O O Si O Si O Hf O O O Hf Hf Hf O O O Hf Hf O O O Hf Hf O O Hf O O O O Hf O O Hf Hf Hf O O O O O O Hf O Hf O O O O O Hf O Hf Hf O Hf O Hf O O O O O O Hf O Hf O O O O O Hf Hf O O O O O Nb Nb Be O O O Nb O Nb O O Be Be Be O O O Nb O O O Be O O O O Nb O O Be O O", "tags": "101011110110010110111010100010111101110000100001001010100100000101101100222222211122122112121111122112221122211121212121212121212211221212111211111111111111111111111111111111111", "positions_angstrom": [[6.061, 10.4, 10.619], [9.276, 6.598, 8.864], [1.098, 10.225, 9.964], [2.996, 5.014, 5.147], [7.594, 1.68, 11.411], [9.582, 6.607, 15.822], [0.195, 5.491, 12.724], [-0.036, 0.394, 12.259], [1.563, 6.036, 6.878], [8.636, 6.212, 10.265], [0.506, 1.89, 12.569], [9.256, 2.443, 7.432], [2.486, 1.594, 8.872], [4.891, 9.428, 12.73], [8.118, 1.306, 7.321], [8.853, 10.214, 10.238], [2.385, 8.894, 12.772], [5.619, 5.34, 8.418], [3.443, 0.502, 11.168], [2.629, 0.283, 9.806], [7.592, 4.306, 11.874], [3.418, 9.474, 7.401], [1.268, 6.665, 12.913], [8.483, 7.932, 8.346], [6.12, 5.216, 15.624], [4.455, 5.193, 5.85], [5.246, 6.572, 5.488], [1.819, 4.564, 6.214], [3.864, 8.2, 12.745], [4.248, 5.209, 7.508], [4.938, 0.257, 11.779], [0.364, 3.523, 10.308], [10.466, 8.493, 11.542], [9.279, 3.189, 10.267], [0.328, 7.123, 8.81], [6.642, 6.683, 11.889], [10.312, 9.992, 10.922], [0.53, 4.842, 11.276], [0.644, 3.569, 8.719], [4.739, 2.2, 7.564], [10.146, 8.079, 6.436], [4.772, 8.794, 6.825], [8.014, 5.866, 11.695], [6.522, 4.073, 7.899], [7.016, 1.912, 6.287], [3.622, 9.763, 9.004], [6.17, 6.789, 7.946], [4.097, 7.243, 11.438], [5.922, 2.996, 6.808], [5.887, 7.631, 6.573], [7.46, 0.604, 10.211], [8.675, 8.676, 6.92], [1.473, 2.016, 13.79], [8.685, 10.321, 6.969], [1.164, 2.396, 11.146], [0.257, 4.085, 6.111], [2.465, 3.141, 6.736], [9.193, 6.132, 12.77], [2.119, 8.528, 7.254], [7.323, 1.287, 8.735], [10.026, 3.853, 7.565], [3.101, 0.407, 6.668], [5.366, 3.873, 5.548], [5.186, 6.041, 11.477], [0.922, 7.451, 7.317], [8.469, 2.973, 11.654], [4.79, 5.054, 12.732], [9.201, 5.213, 7.965], [0.923, 8.229, 12.817], [5.321, 5.327, 10.016], [3.167, 1.871, 7.416], [7.318, 8.254, 6.082], [10.361, 2.093, 23.227], [9.006, 9.097, 24.687], [3.756, 5.593, 24.697], [9.006, 5.593, 24.688], [10.374, 5.592, 23.22], [7.705, 3.84, 24.326], [10.374, 9.094, 23.218], [10.094, 5.497, 21.034], [4.944, 0.393, 19.234], [7.573, 1.988, 20.622], [2.459, 7.343, 24.327], [7.711, 7.344, 24.318], [2.114, 0.387, 19.026], [8.948, 0.357, 22.737], [6.556, 2.095, 24.755], [0.926, 2.055, 19.494], [8.823, 7.323, 20.616], [3.698, 3.836, 22.746], [2.982, 4.467, 15.106], [2.451, 0.345, 24.334], [7.324, 3.982, 19.106], [4.865, 9.057, 21.056], [4.84, 5.623, 21.11], [7.642, 9.151, 20.827], [6.176, 9.052, 19.437], [1.304, 2.093, 24.756], [6.227, 3.841, 22.942], [6.048, 2.229, 19.286], [3.463, 3.859, 20.601], [5.122, 5.594, 23.224], [0.978, 3.841, 22.944], [6.566, 5.598, 24.747], [4.871, 7.285, 19.118], [10.1, 2.061, 21.088], [3.71, 7.345, 22.742], [6.226, 0.347, 22.942], [5.11, 2.095, 23.233], [2.293, 9.099, 20.88], [3.477, 0.367, 20.617], [4.847, 3.931, 19.142], [6.567, 9.092, 24.748], [7.385, 0.13, 18.646], [6.237, 7.345, 22.93], [7.263, 2.684, 14.192], [7.704, 0.346, 24.326], [4.831, 2.178, 21.049], [5.121, 9.095, 23.226], [0.883, 9.152, 19.336], [3.747, 2.096, 24.715], [3.459, 7.419, 20.634], [8.948, 3.834, 22.738], [8.704, 3.819, 20.619], [1.314, 5.597, 24.751], [8.12, 9.136, 16.087], [3.755, 9.096, 24.698], [2.315, 2.065, 20.956], [0.978, 0.348, 22.943], [3.697, 0.357, 22.748], [6.21, 5.607, 19.579], [2.077, 3.7, 19.099], [2.453, 3.84, 24.333], [8.998, 2.095, 24.706], [3.075, 1.672, 15.77], [0.988, 7.344, 22.934], [0.61, 8.834, 17.155], [8.961, 7.346, 22.733], [8.769, 0.329, 20.58], [0.794, 5.377, 19.25], [10.129, 9.124, 21.041], [1.314, 9.091, 24.75], [10.844, 2.755, 16.257], [7.598, 5.6, 21.014], [9.621, 2.77, 12.781], [7.054, 0.165, 16.678], [9.805, 8.353, 15.824], [1.564, 9.883, 16.443], [2.555, 7.92, 18.687], [10.067, 3.726, 19.127], [6.33, 2.245, 17.217], [3.96, 8.086, 17.337], [7.385, 7.29, 19.143], [4.465, 5.423, 14.617], [3.118, 9.604, 16.355], [5.525, 0.348, 15.668], [5.786, 2.394, 13.676], [10.033, 1.409, 16.131], [1.581, 1.616, 15.249], [8.504, 1.241, 16.175], [5.244, 1.518, 12.665], [10.628, 8.674, 14.182], [6.902, 3.45, 15.786], [10.12, 0.358, 19.087], [8.576, 4.2, 16.284], [5.672, 8.944, 17.401], [3.557, 2.997, 15.204], [4.11, 7.252, 14.042], [10.35, 7.294, 19.25], [10.834, 4.67, 14.124], [4.003, 6.571, 16.45], [10.403, 4.563, 15.941], [5.006, 3.195, 14.77], [0.683, 0.427, 15.823], [3.962, 0.427, 15.883], [0.9, 5.412, 17.237], [2.343, 5.738, 20.547]]}, "run_times": ["melt and quench of 2 cells with the learned potential PET-MAD, 64 runs (177 atoms): 2,100 to 5,420 s each on 4 vCPUs (AMD EPYC, Intel Xeon).", "r²SCAN relaxation, 127 runs (177 atoms): 115 to 738 s each on 16 vCPUs (AMD EPYC, Intel Xeon).", "HSE06 single point, 4 runs (177 atoms): 435 to 541 s each on 16 vCPUs (AMD EPYC)."]}